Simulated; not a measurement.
{"formula": "CsTlGeS3", "space_group": "P-1", "property": "electric field gradients and quadrupole couplings", "method": {"name": "r²SCAN+rVV10", "program": "dft", "known_error": "In our tests on 74 crystals, 83 quadrupole couplings of various elements lay typically 10% from the measured ones, and within 25% four times in five, though small ones can be far off."}, "notes": ["The gradients are for atoms at rest. Vzz is the tensor's principal value of largest size. A coupling is the size of eQVzz/h, for the isotope's tabulated quadrupole moment Q (Stone, IAEA, INDC(NDS)-0833, 2021). A site's number counts its element's sites in the structure's order.", "Spin–orbit coupling is left out, which can move the gradients at and beside Tl. In our tests it moved some heavy elements' by next to nothing, and Bi's in Bi₂Se₃ by over half.", "We haven't compared a gradient at Tl with measurement, so the known error doesn't cover it.", "The remaining notes are on the crystal's structure and ground state.", "The gap in r²SCAN+rVV10 is typically 20 to 30% too narrow, by our tests."], "caution": "Some of these results are doubtful; see the notes after them.", "values": {"sites": {"Cs": {"Vzz_1e21_V_per_m2": 4.47, "asymmetry": 0.02, "isotope": "133Cs", "quadrupole_coupling_size_MHz": 0.37, "highest_NQR_line_MHz": 0.079}, "Tl": {"Vzz_1e21_V_per_m2": -13.3, "asymmetry": 0.3}, "Ge": {"Vzz_1e21_V_per_m2": 7.43, "asymmetry": 0.84, "isotope": "73Ge", "quadrupole_coupling_size_MHz": 35.2, "highest_NQR_line_MHz": 5.52}, "S1": {"Vzz_1e21_V_per_m2": 14.3, "asymmetry": 0.14, "Vzz_axis": "towards a neighbouring Ge", "isotope": "33S", "quadrupole_coupling_size_MHz": 24.0, "highest_NQR_line_MHz": 12.1}, "S2": {"Vzz_1e21_V_per_m2": -14.1, "asymmetry": 0.65, "Vzz_axis": "at 88° to its shortest bond (to Ge)", "isotope": "33S", "quadrupole_coupling_size_MHz": 23.6, "highest_NQR_line_MHz": 12.6}, "S3": {"Vzz_1e21_V_per_m2": 15.4, "asymmetry": 0.22, "Vzz_axis": "towards a neighbouring Ge", "isotope": "33S", "quadrupole_coupling_size_MHz": 25.9, "highest_NQR_line_MHz": 13.0}}}, "structure": {"cell": {"a": 6.928, "b": 7.312, "c": 8.584, "alpha": 75.31, "beta": 66.42, "gamma": 65.48}, "sites": [["Cs", "2i", 0.2199, 0.4214, 0.1721], ["Tl", "2i", 0.4098, 0.8108, 0.382], ["Ge", "2i", 0.1223, 0.9522, 0.8098], ["S", "2i", 0.1508, 0.1753, 0.5889], ["S", "2i", 0.2404, 0.9887, 0.0102], ["S", "2i", 0.2896, 0.643, 0.743]], "relaxed_in": "r²SCAN+rVV10", "starting_structure": "a calculated one from the Open Quantum Materials Database"}, "ground_state": {"method": "r²SCAN+rVV10", "program": "dft", "energy_above_hull_meV_per_atom": 0, "magnetic_order": "none"}, "notes_on_the_results": {"notes": ["By Löwdin's projections, S1's p orbital along the axis of Vzz holds 1.28 electrons, and the two across it 1.66 each on average; S2's p orbital along the axis of Vzz holds 1.77 electrons, and the two across it 1.38 each on average; S3's p orbital along the axis of Vzz holds 1.27 electrons, and the two across it 1.67 each on average. These counts move charge from anions to cations, so they compare only between sites with like neighbours, and to about 0.03 electron. In our tests such counts followed large changes of a gradient, but not always those of about 10%.", "Where the asymmetry is near 1, Vzz's sign and axis say little."]}, "run_times": {"this_property": ["r²SCAN+rVV10 single point with electric field gradients (12 atoms, 120 k-points): 15 s on 16 vCPUs (Intel Xeon).", "r²SCAN+rVV10 single point (12 atoms, 120 k-points): 19 s on 16 vCPUs (Intel Xeon).", "Together these used 9.1 vCPU-minutes."]}}